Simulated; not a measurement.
{"material": "amorphous SiO₂/largely crystalline HfO₂ with an oxide layer of 75% Mo and 25% Pa", "family": "dipole layers between amorphous silica and largely crystalline hafnia", "design": {"dopant": "Pa", "codopant": "Mo", "share": 75}, "added_cations_1e14_per_cm2": {"Mo": 5.44, "Pa": 1.81}, "method": "Learned potentials made this structure. NEP89 quenched the two films, and PET-MAD relaxed them, and then, with every mass set to 25 u, melted the middle of the stack at 5000 K, held it at 3200 K for 4.5 ps, cooled it to 1400 K in 9 ps and then to 100 K, and relaxed it. r²SCAN at 500 eV (PAW, Γ point, dipole correction) then relaxed it for up to 12 steps, towards 0.12 eV/Å. Atoms tagged 0 stayed where the potentials put them, and those tagged 2 moved as one body. The undoped stacks' and crystalline oxides' values were calculated beforehand in the DFT code, with the same PAW files. A threshold shift is the vacuum step of a blank, which is the same stack with a layer of HfO₂, less this stack's.", "check_against_measurements": "This method missed its check: for six elements, differences between mean shifts were 0.32 V off, where 0.25 was allowed and predicting no change gives 0.44. That supports a large change's direction, and not its size. The other quantities are unchecked. No measured shift was compared for Mo. No measured shift was compared for Pa.", "limits": "There is no silicon channel, gate metal or fixed charge, and the layer was put at the interface by hand. The potentials have no explicit long-range electrostatics. PET-MAD's energies favour large dipoles more than r²SCAN's do, so it probably exaggerates differences between layers. The slab's free faces can set its gap. The melt's height is fixed by an assumed volume for each oxide, which the added thickness mostly repeats.", "note": "This is one small glass. Its step scatters from glass to glass by 0.6 to 1.2 V, depending on the layer, so only the mean of many is a prediction. A state's shares are as the DFT code divides it among the atoms, and another division would give other shares.", "zero_of_the_shifts": "The blank only adds HfO₂ to HfO₂, which should shift nothing, yet its vacuum step lies 0.26 ± 0.05 V from that of the stack with no layer, for an unknown cause. So the zero of these shifts is unsure by about that much, and those from the blank were mostly more negative than the measured ones. This layer's mean shift is negative from the blank and positive from the stack with no layer, so the calculation doesn't show which way it moves a threshold.", "threshold_shift_of_all_cells_V": {"mean": -0.238, "standard_error": 0.08, "cells": 124, "mean_from_the_stack_with_no_layer": 0.026}, "r2SCAN": {"vacuum_step_hafnia_less_silica_eV": -0.283, "slab_gap_eV": 1.981, "highest_filled_state_shares": {"O": 0.96, "Si": 0.0, "Hf": 0.04, "Pa": 0.0, "Mo": 0.0}, "lowest_empty_state_shares": {"O": 0.33, "Si": 0.02, "Hf": 0.0, "Pa": 0.08, "Mo": 0.57}, "threshold_shift_V": -0.983, "largest_force_left_eV_per_angstrom": 0.079, "dopants": {"Mo": {"effective_coordination_number": 4.1, "oxygen_bond_angstrom": 1.805, "share_of_its_oxygens_on_Si": 0.29, "share_of_its_oxygens_on_Hf": 0.43}, "Pa": {"effective_coordination_number": 3.67, "oxygen_bond_angstrom": 2.08, "share_of_its_oxygens_on_Si": 0.2, "share_of_its_oxygens_on_Hf": 0.2}}, "Si_O_Si_bridges": 42, "oxygens_on_one_Si": 12, "O_O_bonds": 0}, "structure_from_the_learned_potentials": {"cell_angstrom": [10.5, 10.5, 31.0], "elements": "O O Si O O O O O O Si Si O Si Si Si O O O Si O O O Si O O O Si Si O O Si O O O Si O Si O O Si O O O O O Si O Si O Si Si O O Si Si Si O O O O O Si O O O O Si Si O O O O Hf O O Hf Hf O O Hf O O O Hf O O O O O O O O O Hf O O O Hf Hf O O Hf O Hf O O Hf O Hf O Hf O O O Hf O Hf Hf O O O O O Hf Hf O Hf Hf Hf Hf O O O O O O Hf O O O O Hf O O O O O O O O O O O Pa Mo Mo O O O O Mo Mo O Pa O O Mo O Mo O O O O O O", "tags": "0111101110000010111110111110000101101110001000100110001101101110110101012112212111112221121122221122211112222121211112222211211211111122112222221111111111111111111111111111111", "positions_angstrom": [[4.499, 5.243, 8.303], [1.288, 6.827, 13.844], [5.572, 4.328, 11.647], [8.003, 8.876, 15.972], [9.434, 8.969, 12.059], [5.368, 9.921, 8.133], [6.467, 5.657, 11.682], [10.366, 0.142, 10.242], [9.065, 6.513, 11.333], [0.792, 3.009, 8.954], [7.914, 2.068, 6.679], [8.447, 5.785, 8.813], [2.76, 0.124, 5.939], [0.438, 2.083, 6.169], [8.742, 7.007, 9.799], [2.792, 8.955, 5.526], [9.17, 6.907, 13.835], [9.853, 8.145, 9.473], [8.625, 7.629, 12.497], [7.312, 7.737, 9.927], [1.781, 3.05, 10.256], [0.823, 3.657, 5.784], [2.828, 8.137, 10.785], [5.951, 0.859, 10.148], [6.266, 2.67, 15.24], [1.773, 10.407, 13.165], [1.502, 9.894, 16.882], [3.788, 9.513, 8.327], [1.086, 4.467, 8.235], [6.609, 2.054, 5.674], [2.963, 7.455, 6.356], [2.652, 6.668, 10.023], [4.731, 3.863, 6.049], [6.511, 3.22, 10.943], [4.057, 5.89, 9.747], [4.02, 1.155, 5.521], [9.358, 8.492, 16.859], [1.304, 8.557, 11.174], [6.099, 1.367, 12.79], [8.201, 5.135, 7.356], [9.337, 1.757, 5.926], [6.716, 5.608, 6.787], [8.243, 1.243, 11.29], [8.079, 3.522, 7.384], [2.84, 0.066, 7.558], [6.01, 0.874, 8.549], [4.239, 4.657, 10.787], [5.057, 2.26, 6.207], [9.622, 5.495, 6.585], [9.728, 1.532, 10.798], [6.708, 1.665, 11.319], [3.342, 8.028, 7.834], [1.396, 0.926, 5.479], [5.08, 5.308, 6.774], [1.338, 3.104, 11.839], [6.366, 7.178, 11.129], [7.493, 1.018, 7.87], [7.015, 7.954, 12.43], [5.817, 3.621, 18.024], [1.676, 6.366, 6.373], [0.91, 4.525, 12.515], [5.461, 2.392, 13.873], [9.836, 2.706, 9.669], [4.261, 6.503, 5.976], [3.407, 9.386, 9.903], [5.497, 8.668, 17.836], [0.707, 5.04, 6.723], [10.369, 9.103, 10.715], [0.707, 1.94, 7.751], [9.154, 9.324, 18.184], [5.08, 1.998, 7.82], [2.567, 2.47, 12.701], [9.063, 4.681, 23.982], [4.785, 6.108, 17.659], [2.446, 10.239, 15.569], [3.812, 2.094, 25.088], [7.312, 2.095, 25.09], [2.122, 1.975, 20.786], [5.561, 6.043, 25.463], [2.027, 8.93, 20.195], [2.13, 10.212, 21.9], [9.043, 7.437, 21.597], [0.36, 7.722, 19.866], [9.118, 8.936, 20.131], [0.308, 8.818, 23.706], [9.064, 3.239, 25.512], [3.811, 8.817, 23.703], [5.529, 2.295, 21.788], [1.955, 6.268, 17.672], [3.816, 6.095, 23.504], [7.349, 7.563, 19.635], [2.299, 8.964, 17.965], [7.306, 8.816, 23.705], [9.056, 9.93, 23.989], [7.31, 6.097, 23.504], [9.057, 0.795, 25.462], [2.156, 7.482, 21.6], [0.359, 6.285, 21.342], [5.559, 9.933, 23.992], [7.316, 3.567, 23.696], [2.061, 3.236, 25.506], [0.29, 1.157, 21.357], [0.017, 4.922, 15.43], [7.335, 1.035, 21.419], [9.021, 4.911, 21.784], [0.312, 6.097, 23.503], [5.564, 4.683, 23.981], [5.56, 0.798, 25.469], [0.308, 7.34, 25.092], [10.487, 2.365, 19.607], [3.81, 7.341, 25.092], [3.456, 7.676, 15.878], [9.056, 8.485, 25.517], [5.594, 4.84, 21.864], [9.02, 3.659, 20.1], [7.258, 10.131, 19.959], [7.323, 6.37, 21.389], [0.31, 2.094, 25.086], [2.06, 6.041, 25.459], [3.814, 3.565, 23.694], [2.06, 0.794, 25.459], [0.308, 0.846, 23.503], [5.578, 10.194, 21.838], [1.867, 2.19, 18.664], [7.306, 7.341, 25.093], [9.038, 2.229, 21.627], [0.117, 5.182, 17.629], [2.06, 9.928, 23.987], [5.618, 8.911, 20.06], [3.733, 6.155, 21.366], [7.185, 2.553, 19.956], [4.054, 4.114, 16.002], [2.06, 5.005, 21.838], [1.396, 3.705, 17.632], [3.818, 0.846, 23.505], [2.06, 8.484, 25.515], [3.824, 0.973, 21.387], [10.495, 5.136, 19.682], [7.307, 0.847, 23.506], [0.312, 3.566, 23.692], [5.557, 8.488, 25.521], [2.064, 4.68, 23.981], [9.06, 6.043, 25.461], [5.562, 3.241, 25.507], [3.858, 10.058, 19.954], [1.071, 2.057, 14.96], [6.251, 0.726, 16.963], [4.985, 7.154, 10.284], [4.132, 1.692, 14.589], [5.141, 3.778, 13.1], [1.082, 0.743, 17.601], [3.68, 7.525, 19.566], [5.506, 7.426, 21.458], [7.14, 5.748, 17.723], [3.429, 7.194, 17.626], [10.142, 5.255, 13.763], [9.396, 6.885, 17.167], [9.022, 10.214, 21.832], [7.119, 4.995, 19.857], [0.369, 10.18, 20.061], [2.319, 1.294, 14.153], [6.305, 9.583, 16.458], [6.988, 5.89, 15.913], [2.378, 8.372, 14.054], [8.88, 4.214, 13.406], [8.81, 4.289, 17.956], [4.926, 2.835, 16.653], [4.25, 4.789, 19.877], [5.504, 3.513, 20.301], [5.322, 9.46, 15.08], [0.297, 8.986, 16.163], [3.519, 8.082, 12.271], [3.632, 1.85, 17.369], [0.1, 2.073, 12.048], [4.326, 2.271, 19.73]]}, "structure_after_r2SCAN": {"cell_angstrom": [10.5, 10.5, 31.0], "elements": "O O Si O O O O O O Si Si O Si Si Si O O O Si O O O Si O O O Si Si O O Si O O O Si O Si O O Si O O O O O Si O Si O Si Si O O Si Si Si O O O O O Si O O O O Si Si O O O O Hf O O Hf Hf O O Hf O O O Hf O O O O O O O O O Hf O O O Hf Hf O O Hf O Hf O O Hf O Hf O Hf O O O Hf O Hf Hf O O O O O Hf Hf O Hf Hf Hf Hf O O O O O O Hf O O O O Hf O O O O O O O O O O O Pa Mo Mo O O O O Mo Mo O Pa O O Mo O Mo O O O O O O", "tags": "0111101110000010111110111110000101101110001000100110001101101110110101012112212111112221121122221122211112222121211112222211211211111122112222221111111111111111111111111111111", "positions_angstrom": [[4.499, 5.243, 8.303], [1.47, 6.818, 13.892], [5.66, 4.314, 11.608], [8.521, 8.877, 16.002], [9.454, 8.955, 12.015], [5.368, 9.921, 8.133], [6.594, 5.611, 11.564], [10.409, 0.15, 10.24], [9.151, 6.497, 11.289], [0.792, 3.009, 8.954], [7.914, 2.068, 6.679], [8.447, 5.785, 8.813], [2.76, 0.124, 5.939], [0.438, 2.083, 6.169], [8.806, 7.016, 9.772], [2.792, 8.955, 5.526], [9.362, 6.885, 13.796], [9.918, 8.148, 9.434], [8.726, 7.578, 12.487], [7.395, 7.782, 9.93], [1.819, 3.032, 10.22], [0.823, 3.657, 5.784], [2.857, 8.149, 10.803], [5.996, 0.812, 10.142], [6.513, 2.578, 15.154], [1.971, 10.328, 13.187], [2.0, 9.956, 16.887], [3.788, 9.513, 8.327], [1.086, 4.467, 8.235], [6.609, 2.054, 5.674], [2.963, 7.455, 6.356], [2.712, 6.677, 10.044], [4.731, 3.863, 6.049], [6.538, 3.179, 10.874], [4.111, 5.896, 9.764], [4.02, 1.155, 5.521], [9.876, 8.504, 16.873], [1.332, 8.555, 11.168], [6.124, 1.346, 12.745], [8.201, 5.135, 7.356], [9.337, 1.757, 5.926], [6.716, 5.608, 6.787], [8.296, 1.246, 11.308], [8.079, 3.522, 7.384], [2.84, 0.066, 7.558], [6.01, 0.874, 8.549], [4.296, 4.666, 10.808], [5.057, 2.26, 6.207], [9.622, 5.495, 6.585], [9.778, 1.535, 10.814], [6.755, 1.64, 11.292], [3.342, 8.028, 7.834], [1.396, 0.926, 5.479], [5.08, 5.308, 6.774], [1.433, 3.087, 11.818], [6.458, 7.156, 11.105], [7.493, 1.018, 7.87], [7.102, 7.86, 12.449], [6.391, 3.727, 18.014], [1.676, 6.366, 6.373], [1.068, 4.526, 12.492], [5.586, 2.397, 13.85], [9.852, 2.713, 9.685], [4.261, 6.503, 5.976], [3.428, 9.39, 9.904], [6.001, 8.838, 17.847], [0.707, 5.04, 6.723], [10.408, 9.103, 10.694], [0.707, 1.94, 7.751], [9.73, 9.378, 18.175], [5.08, 1.998, 7.82], [2.674, 2.425, 12.624], [9.618, 4.694, 23.972], [5.365, 6.273, 17.509], [2.865, 10.274, 15.512], [4.366, 2.107, 25.077], [7.866, 2.108, 25.079], [2.654, 1.998, 20.804], [6.116, 6.056, 25.452], [2.574, 8.968, 20.188], [2.682, 10.23, 21.887], [9.58, 7.467, 21.573], [0.912, 7.75, 19.862], [9.678, 8.966, 20.127], [0.862, 8.83, 23.696], [9.619, 3.252, 25.501], [4.366, 8.83, 23.692], [6.074, 2.32, 21.788], [2.515, 6.319, 17.627], [4.37, 6.108, 23.493], [7.881, 7.566, 19.581], [2.818, 9.035, 17.95], [7.861, 8.828, 23.694], [9.611, 9.942, 23.979], [7.864, 6.11, 23.493], [9.612, 0.808, 25.451], [2.721, 7.505, 21.572], [0.917, 6.304, 21.334], [6.114, 9.946, 23.982], [7.871, 3.579, 23.685], [2.615, 3.249, 25.495], [0.82, 1.176, 21.36], [0.376, 4.903, 15.45], [7.869, 1.06, 21.412], [9.586, 4.938, 21.777], [0.867, 6.11, 23.492], [6.119, 4.696, 23.97], [6.115, 0.811, 25.458], [0.863, 7.353, 25.082], [11.037, 2.395, 19.612], [4.365, 7.354, 25.082], [3.858, 7.8, 15.803], [9.61, 8.498, 25.506], [6.15, 4.848, 21.86], [9.562, 3.686, 20.096], [7.809, 10.141, 19.961], [7.871, 6.396, 21.38], [0.865, 2.106, 25.075], [2.614, 6.054, 25.448], [4.369, 3.578, 23.683], [2.615, 0.807, 25.448], [0.862, 0.859, 23.492], [6.119, 10.216, 21.819], [2.406, 2.227, 18.691], [7.861, 7.354, 25.083], [9.567, 2.251, 21.617], [0.67, 5.187, 17.642], [2.614, 9.941, 23.976], [6.152, 8.953, 20.05], [4.281, 6.172, 21.354], [7.709, 2.569, 19.947], [4.501, 4.21, 16.093], [2.624, 5.02, 21.814], [1.981, 3.745, 17.642], [4.372, 0.859, 23.494], [2.614, 8.497, 25.504], [4.367, 1.016, 21.387], [11.071, 5.156, 19.685], [7.862, 0.86, 23.495], [0.867, 3.579, 23.681], [6.112, 8.5, 25.51], [2.618, 4.693, 23.97], [9.615, 6.056, 25.45], [6.117, 3.254, 25.496], [4.4, 10.116, 19.939], [1.229, 1.97, 14.959], [7.025, 0.882, 17.111], [5.067, 7.147, 10.272], [4.232, 1.822, 14.558], [5.313, 3.808, 13.098], [1.598, 0.814, 17.578], [4.201, 7.576, 19.501], [6.046, 7.441, 21.421], [7.703, 5.795, 17.762], [3.963, 7.284, 17.575], [10.376, 5.25, 13.818], [9.919, 6.906, 17.19], [9.58, 10.239, 21.819], [7.694, 5.002, 19.881], [0.922, 10.216, 20.042], [2.493, 1.282, 14.114], [6.911, 9.77, 16.546], [7.559, 5.652, 15.95], [2.548, 8.369, 14.133], [9.118, 4.178, 13.539], [9.374, 4.324, 17.99], [5.426, 2.946, 16.693], [4.875, 4.895, 19.835], [6.062, 3.56, 20.306], [5.935, 9.814, 15.17], [0.82, 8.989, 16.146], [3.567, 8.091, 12.274], [4.201, 1.889, 17.405], [0.176, 2.077, 12.044], [4.832, 2.373, 19.742]]}, "run_times": ["melt and quench of 2 cells with the learned potential PET-MAD, 64 runs (175 atoms): 2,319 to 5,600 s each on 4 vCPUs (AMD EPYC, Intel Xeon).", "r²SCAN relaxation, 127 runs (175 atoms): 278 to 2,631 s each on 16 vCPUs (AMD EPYC, Intel Xeon).", "HSE06 single point, 4 runs (175 atoms): 526 to 1,227 s each on 16 vCPUs (AMD EPYC, Intel Xeon)."]}